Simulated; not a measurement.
{"fragment": "Ru(Me-amd)2", "formula": "RuC8H18N4", "abbreviations": {"Me-amd": "N,N'-dimethylacetamidinate, C4H9N2"}, "face": "Ru(10-15)", "about": "Part of a network of reactions for the thermal atomic layer deposition of Ru on itself. The slab was cut from the crystal at rev-vdW-DF2's lattice (a = 2.711, c = 4.276 Å), and is 7.2 Å thick, with its lowest 50% of atoms held. It has narrow (0001) terraces, between steps of both close-packed sorts. In rev-vdW-DF2's tests of this slab with Cl, CO and an adatom, a finer k-mesh than the energies' moved an energy of adsorption by up to 0.01 eV (0.6%), a wider cell (where the site was the same) by 0.01 eV (0.6%), and more held layers by 0.13 eV (7.0%), where the percentages are of those energies' mean size.", "method": "Plane-wave PAW DFT. rev-vdW-DF2 made the structures and vibrations, from starts that learned potentials proposed, and r²SCAN+rVV10, optB88-vdW and RPBE are single points on those structures. optB88-vdW is close kin to rev-vdW-DF2, so their agreement shows little, and RPBE has no dispersion, so it binds large fragments too weakly. A star marks what is adsorbed. Each fragment is alone in its cell on a clean face, where a film that grows is crowded and rough. Energies are electronic, with no zero-point energy unless they say so. The slab is Ru100, with its lowest 50 atoms held, in a cell of 1.69 nm² by 25 Å, with a dipole correction. Its k-mesh is 2×2 shifted for structures and 2×2 shifted for energies, which are extrapolated from a Gaussian smearing of 0.2 eV. Each energy had a search for lower electronic states. rev-vdW-DF2's also tested for a magnet, and the other methods have spin only where it found one. Free molecules and solids were relaxed in rev-vdW-DF2 too, in cells and meshes of their own, and each method has one cutoff for them and the slab. Atoms count as bonded within 1.22 times the sum of their covalent radii plus 0.1 Å, and hollows of different stacking aren't told apart. Wavenumbers are with the slab held still, so by the reduced mass the stretch of a bond to one of its atoms is too low, by up to about half where that atom is much the lighter.", "search": "The learned potential PET-MAD relaxed 112 starts, which were made by docking it at random sites. It then tried 96 changes to the lowest. Another learned potential relaxed 144 more starts. DFT relaxed 5 of the proposed structures. Its state came from none of those searches' starts, but from a second search or a saddle's descent.", "known_errors": ["Against 9 binding energies of H, O and small molecules on Ru, Rh and Ir, derived from measurements, the mean absolute error was 0.33 eV (29% of the mean size) in rev-vdW-DF2, 0.49 (43%) in r²SCAN+rVV10, 0.33 (29%) in optB88-vdW and 0.29 (25%) in RPBE. In rev-vdW-DF2, all of them were too strong. RPBE's error is mostly that of NH₃ and two alkanes, which it binds too weakly or not at all. In rev-vdW-DF2, 7 differences between them of over 0.2 eV (0.61 on average) were 25% off, and 100% had the right sign. So rev-vdW-DF2 missed our pass mark (0.2 eV and 25%, with differences under 50% off and 85% right in sign). Trends between faces are barely tested. No measured case had a halogen, a precursor or a large ligand, or was on Mo or a compound.", "In all 26 whole reactions that were checked against tabulated enthalpies (of metal halides, carbonyls and RuO₄), all four methods put the way from the gaseous precursor to the film too far uphill, by a mean 1.6 to 1.9 eV a molecule (47% to 57% of the mean size). Their spread doesn't show this error, and how it's shared among the steps is unknown.", "A random 75 early fragments were searched again, about three times as hard and from another seed. In rev-vdW-DF2 that found a state over 0.1 eV lower (3% of a mean formation energy) in 6 of them, by at most 0.8 eV. The larger ones among them had had about 50 to 65 starts on PET-MAD, where later ones have 112."], "formation_energy_eV": {"reaction": "Ru(solid) + 8 CH4(g) + 4 NH3(g) → Ru(Me-amd)2* + 13 H2(g)", "rev-vdW-DF2": 4.8, "r²SCAN+rVV10": 5.59, "optB88-vdW": 4.61, "RPBE": 9.38, "range": "4.77 eV, 78% of their mean size (0.98 eV without RPBE)", "signs": "agree"}, "in_rev-vdW-DF2": {"bonded": "Ru to 5 Ru; N to 2 Ru; C to 1 Ru; N to 1 Ru (×3)", "bonds_to_the_slab_Å": {"Ru1–Ru(s)": [2.46, 2.47, 2.59, 2.61, 2.74], "N6–Ru(s)": [2.08, 2.16], "C7–Ru(s)": [2.13], "N12–Ru(s)": [2.13], "N21–Ru(s)": [2.1], "N27–Ru(s)": [2.2]}, "own_bonds_Å": {"C2–N6": 1.47, "N6–C7": 1.41, "C7–C8": 1.51, "Ru1–N12": 2.08, "C7–N12": 1.46, "N12–C13": 1.48, "C17–N21": 1.46, "N21–C22": 1.32, "C22–C23": 1.5, "Ru1–N27": 2.14, "C22–N27": 1.39, "N27–C28": 1.47}, "bader_charge_e": -0.68, "bader_charges_e": {"Ru1": 0.38, "C2": 0.32, "N6": -1.03, "C7": 0.56, "C8": 0.02, "N12": -0.96, "C13": 0.29, "C17": 0.32, "N21": -1.1, "C22": 0.95, "C23": 0.02, "N27": -1.06, "C28": 0.31}, "work_function_eV": {"clean": 4.87, "with_it": 3.61}, "d_band_centre_of_the_bonded_atoms_when_clean_eV": -1.44, "largest_move_of_a_slab_atom_Å": 0.17, "wavenumbers_cm-1": "42 52 78 84 106 113 122 128 135 152 167 173 183 190 208 223 225 232 247 254 262 276 301 317 342 352 356 378 419 512 520 533 554 605 629 744 792 885 941 993 998 1011 1013 1036 1072 1073 1077 1083 1095 1101 1123 1127 1131 1164 1247 1292 1341 1351 1368 1373 1390 1394 1404 1410 1414 1415 1418 1421 1427 1428 1437 1438 1441 1460 1492 2884 2895 2899 2901 2911 2942 2942 2955 2964 2978 2983 2996 2997 3010 3021 3026 3029 3065", "poses_and_their_eV_above_it_on_the_structures_mesh": [["Ru to 5 Ru; N to 2 Ru; C to 1 Ru; N to 1 Ru (×3)", 0.0], ["Ru to 5 Ru; N to 1 Ru (×3); C to 1 Ru (×2); N to 2 Ru", 0.15], ["Ru to 5 Ru; N to 2 Ru; N to 1 Ru (×2)", 0.26], ["Ru to 5 Ru; N to 1 Ru (×4)", 0.39], ["Ru to 5 Ru; N to 1 Ru (×4)", 0.56]], "structure_Å": "Ru1 0.00 0.00 0.66; C2 -3.52 -3.80 2.46; H3 -3.00 -4.12 3.38; H4 -4.31 -3.08 2.72; H5 -4.00 -4.67 1.99; N6 -2.54 -3.24 1.52; C7 -1.96 -1.98 1.74; C8 -2.37 -1.17 2.95; H9 -1.97 -1.61 3.88; H10 -3.46 -1.09 3.04; H11 -1.98 -0.15 2.85; N12 -0.56 -1.88 1.36; C13 0.34 -2.65 2.23; H14 0.33 -2.23 3.26; H15 0.03 -3.71 2.27; H16 1.36 -2.60 1.83; C17 4.04 -0.29 2.82; H18 3.85 -0.50 3.89; H19 4.41 -1.22 2.35; H20 4.85 0.46 2.73; N21 2.83 0.13 2.12; C22 2.04 1.02 2.69; C23 2.39 1.67 4.00; H24 3.47 1.67 4.18; H25 1.90 1.15 4.85; H26 2.04 2.71 4.02; N27 0.86 1.37 2.07; C28 -0.11 2.19 2.82; H29 -0.38 1.71 3.78; H30 0.28 3.20 3.03; H31 -1.01 2.30 2.21; Ru(s) 0.77 0.22 -1.67; Ru(s) -1.91 0.40 -0.83; Ru(s) -0.55 -2.12 -0.76; Ru(s) 1.38 2.11 0.06; Ru(s) 2.66 -0.29 0.07; Ru(s) -3.10 -1.89 -0.07; Ru(s) -1.88 -4.32 -0.13"}, "run_times": ["a search for a fragment's poses with the learned potential PET-MAD (131 atoms): 1,958 s on 16 vCPUs (Intel Xeon).", "relaxations with a learned potential, and not DFT (131 atoms): 52 s on one shared H100.", "rev-vdW-DF2 relaxation of a slab, 6 runs (100 to 131 atoms): 60 to 2,758 s each on 16 vCPUs (AMD EPYC, Intel Xeon).", "rev-vdW-DF2 single point on a slab, with a search for lower electronic states, 3 runs (100 to 131 atoms): 44 to 2,445 s each on 16 vCPUs (AMD EPYC, Intel Xeon).", "r²SCAN+rVV10 single point on a slab, with a search for lower electronic states, 2 runs (100 to 131 atoms): 226 to 344 s each on 16 vCPUs (AMD EPYC).", "optB88-vdW single point on a slab, with a search for lower electronic states, 2 runs (100 to 131 atoms): 54 to 99 s each on 16 vCPUs (AMD EPYC).", "RPBE single point on a slab, with a search for lower electronic states, 2 runs (100 to 131 atoms): 59 to 225 s each on 16 vCPUs (Intel Xeon).", "rev-vdW-DF2 force constants of an adsorbate by finite differences in the DFT code, 6 runs (131 atoms): 905 to 5,083 s each on 16 vCPUs (AMD EPYC, Intel Xeon)."]}